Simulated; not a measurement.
{"formula": "Y4Nb2Sn3C3", "space_group": "C2/c", "property": "Bader charges", "method": {"name": "r²SCAN, with Bader's analysis of the density", "program": "our DFT code", "known_error": "In our tests on over 100 crystals, our DFT code's and VASP's mean charges of an element differed by 0.01 e in the median, and by about 0.3 e at most, in perchlorates, where our DFT code's match a calculation with all the electrons."}, "notes": ["Sites are numbered by element in the order of the structure's list, and are given only where an element's atoms differ by 0.05 e or more.", "A Bader charge is not an oxidation state: in a salt it's usually smaller, and in an alloy it also counts how the atoms share the space.", "Our own script averages the atoms' charges, and gives any maximum of the density on a bond between two like atoms of a non-metal or metalloid to those atoms.", "Electrons between the atoms, as in an electride, count as an atom's unless the density has a maximum there.", "The values leave out spin–orbit coupling."], "values": {"mean_charges_e": {"Y": 1.65, "Nb": 1.32, "Sn": -1.02, "C": -2.06}, "charges_of_unlike_sites_e": {"C1": -2.1, "C2": -2.04}, "mean_basin_volumes_Å3": {"Y": 15.2, "Nb": 15.6, "Sn": 31.4, "C": 16.4}}, "structure": {"cell": {"a": 10.479, "b": 6.099, "c": 15.171, "beta": 103.85}, "sites": [["Y", "8f", 0.1157, 0.0741, 0.0932], ["Y", "8f", 0.2129, 0.0888, 0.4068], ["Nb", "8f", 0.0625, 0.4126, 0.9273], ["Sn", "4e", 0, 0.8629, 0.25], ["Sn", "8f", 0.1416, 0.4421, 0.2469], ["C", "4c", 0.25, 0.25, 0], ["C", "8f", 0.074, 0.2777, 0.5002]], "relaxed_in": "r²SCAN", "starting_structure": "a calculated one from the Open Quantum Materials Database"}, "ground_state": {"method": "r²SCAN", "program": "our DFT code", "energy_above_hull_meV_per_atom": 82, "magnetic_order": "none"}, "run_times": {"this_property": ["Our DFT code, r²SCAN single point with Bader charges (24 atoms, 192 k-points): 40 s on 16 vCPUs (Intel Xeon)."]}}